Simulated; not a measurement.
{"subject": "Diffusion of one P adatom on Rh(110)", "series": ["Adatoms on Rh(110), in which the adatom changes", "P adatoms on metals' fcc (110) faces, in which the substrate's metal changes"], "substrate": "The cell has Rh₈₄ and one adatom, in 10.69 × 11.34 Å at 90°, and is 23.5 Å high. It was cut from the fcc crystal (a = 3.780 Å in PBEsol), with close-packed rows along x, and its lowest 36 atoms are held. The clean slab was relaxed in each semilocal method, also from one random shake, which found nothing lower by over 0.02 eV. No other reconstruction was tried, whatever the real face does.", "method": {"PBEsol": "Plane-wave PAW in the DFT code, with a cutoff of 420 eV (the middle of a smooth one), 3 × 3 k-points centred on Γ, Gaussian smearing of 0.15 eV extrapolated to zero, and a dipole correction. Sites and saddles were run without spin, unless a test of each found a lower magnetic state. Each site and saddle is converged to 0.03 eV/Å on DFT's own forces, and each saddle's DFT curvature along its path is negative or nearly zero, unless a doubt says otherwise. Forces had an SCF tolerance of 1e-6 eV an atom, which is looser than the default. Each energy had the default, and the program's search for lower electronic states. In a magnetic slab that search keeps the order of the slab's moments.", "r²SCAN+rVV10": "Converged in the same way at its own lattice constant (+0.2%), with a cutoff of 450 eV. Its points began at PBEsol's, and it had no search of its own for other sites or paths.", "RPBE": "Converged in the same way at its own lattice constant (+1.9%), with a cutoff of 420 eV. Its points began at PBEsol's, and it had no search of its own for other sites or paths.", "search": "The learned potential PET-MAD-S v1.6.0 and then PET-OMAD-S v1.0.0, corrected to this case's 17 PBEsol points, proposed the structures. From 7 unlike places it found 2 sites and traced 4 paths between sites. Exchange with the surface's atoms isn't covered. Every energy here is DFT's, but which sites a saddle joins, and the stability of each point in other directions, rest on that corrected potential.", "left_out": "The energies have no zero-point or thermal part, and no spin–orbit coupling. The cell is neutral, and the surface has no defects but those named."}, "known_errors": ["Against 87 measured barriers on flat faces, mostly of metals, r²SCAN+rVV10's median error is 26% (0.08 eV), more often too high than too low, which misses our mark of 20%. Between cases that share an adatom or a substrate and differ by over 0.1 eV, it has the right order in 169 of 186 pairs, with a mean error of 47% of the mean difference. The measurements have errors too, and those of different laboratories sometimes differ severalfold. On the 67 that all three have, the median errors are 25% in r²SCAN+rVV10, 26% in PBEsol and 19% in RPBE.", "Against 26 measured adsorption energies of metal atoms, nearly all on metals, r²SCAN+rVV10's median error is 26% (0.53 eV; always guessing the measured median gives 15%), and it binds too strongly in 21. That misses our mark of 10%.", "A harder search from other starts, begun on another potential, was made for 24 random cases of this sort. It changed none of 31 barriers by over 0.03 eV, and 2 more had a value in only one of the searches. Rearranged structures are only met by chance, and it met one over 0.1 eV below the usual search's lowest in 1 of those cases. In one its lowest site was 1.6 eV (20%) higher.", "In 15 random cases on flat metals, two more layers with a finer k-mesh and more vacuum changed barriers by a mean of 0.01 eV (2% of their mean size) and at most 0.03 eV, and adsorption energies by a mean of 0.04 eV (1% or less of their mean size) and at most 0.14 eV. In 1 case the larger cell gave no barrier. In one more the two cells' lowest sites were unlike structures, 2.8 eV apart.", "In 11 random cases on flat metals, a wider cell changed barriers by a mean of 0.01 eV (3% of their mean size) and at most 0.07 eV, and adsorption energies by a mean of 0.04 eV (1% of their mean size) and at most 0.11 eV. In one more the two cells' lowest sites were unlike structures, 1.1 eV apart."], "meanings": "An adsorption energy is from the clean slab and the free atom, and is negative where the atom binds. A barrier for hopping is the highest saddle on the lowest route that was found from the adatom's lowest site to a copy of it, less that site's energy. A structure counts as rearranged, and not as a site, if an atom of the slab has left its place, or if the adatom lies over 2 Å below where it would touch the slab from above (by covalent radii).", "doubts": ["Some of these results are doubtful; see the notes after them."], "energies_eV": {"barrier for hopping, in the easiest direction": {"PBEsol": 0.322, "r²SCAN+rVV10": 0.27, "RPBE": 0.254}, "barrier for hopping, in any other direction": {"PBEsol": 1.265, "r²SCAN+rVV10": 1.139, "RPBE": 0.999}, "adsorption energy": {"PBEsol": -6.633, "r²SCAN+rVV10": -6.139, "RPBE": -5.48}}, "agreement_between_methods": ["The barrier for hopping spans 0.068 eV among these 3 methods, or 24% of their mean size.", "The adsorption energy spans 1.153 eV among these 3 methods, or 19% of their mean size.", "They agree on the sign of each energy that more than one of them gives."], "rates_per_second": {"about": "At 25, 100, 250 and 400 °C, for crossing one copy of that saddle from the site that its barrier counts from, by transition-state theory with no tunnelling or recrossing. Every method takes PBEsol's prefactors, which treat the adatom alone, on a held slab, as a quantum harmonic oscillator. The prefactors haven't been checked against measurements, and an error of 0.1 eV in a barrier changes a rate 49-fold at 25 °C and 5.6-fold at 400 °C.", "hopping, in the easiest direction": {"prefactor": "2.4e12, 2.4e12, 2.5e12, 2.5e12 (from vibrations of 4.1, 6.5 and 9.7 THz at the site, and 8.4 and 11.9 THz across the saddle)", "PBEsol": "8.6e6, 1.1e8, 2.0e9, 9.8e9", "r²SCAN+rVV10": "6.5e7, 5.5e8, 6.2e9, 2.4e10", "RPBE": "1.2e8, 9.1e8, 8.9e9, 3.2e10", "fastest_over_slowest": "14, 8.3, 4.5, 3.2"}, "hopping, in any other direction": {"prefactor": "2.2e12, 2.3e12, 2.3e12, 2.4e12 (from vibrations of 4.1, 6.5 and 9.7 THz at the site, and 9.3 and 11.5 THz across the saddle)", "PBEsol": "9.3e-10, 1.9e-5, 1.5e0, 8.0e2", "r²SCAN+rVV10": "1.2e-7, 9.5e-4, 2.5e1, 7.0e3", "RPBE": "2.9e-5, 7.4e-2, 5.6e2, 7.8e4", "fastest_over_slowest": "3.1e4, 3.9e3, 3.7e2, 98"}}, "routes_in_PBEsol": {"barrier for hopping, in the easiest direction": "The route runs along the close-packed rows. On the corrected potential the route has 2 moves, of 1.4 and 1.4 Å, and advances by (-2.7, 0.0) Å.", "barrier for hopping, in any other direction": "The route runs across the close-packed rows. On the corrected potential the route has 1 move, of 3.8 Å, and advances by (0.0, -3.8) Å."}, "sites_and_saddles_in_PBEsol": {"lowest site": {"place": "a hollow of the trough", "nearest_neighbours_A": "1 Rh at 2.27, 4 Rh at 2.43", "height_over_the_clean_slab's_outermost_atom_A": 0.95, "most_displaced_atom_of_the_slab": "Rh, by 0.12 Å", "adatom's_Bader_charge_e": -0.02, "adatom's_Hirshfeld_moment_muB": 0.0, "change_in_the_work_function_eV": 0.1, "atoms_around_the_adatom_A": "P 0.00 0.00 0.00; Rh 0.00 0.00 -2.27; Rh -1.33 -1.83 -0.88; Rh 1.33 -1.83 -0.88; Rh -1.33 1.83 -0.88; Rh 1.33 1.83 -0.88; Rh -2.71 0.00 -2.16; Rh 2.71 0.00 -2.16"}, "saddle of the hop in the easiest direction": {"energy_over_the_lowest_site_eV": 0.322, "place": "0.4 Å from a long bridge, in the trough", "nearest_neighbours_A": "2 Rh at 2.20, 1 Rh at 2.29, 1 Rh at 2.61", "height_over_the_clean_slab's_outermost_atom_A": 0.85, "most_displaced_atom_of_the_slab": "Rh, by 0.16 Å", "adatom's_Bader_charge_e": 0.12, "adatom's_Hirshfeld_moment_muB": 0.0, "change_in_the_work_function_eV": 0.07, "adatom's_rough_share_of_the_motion_along_the_path": 0.84, "atoms_around_the_adatom_A": "P 0.00 0.00 0.00; Rh 0.37 2.03 -0.76; Rh 0.37 -2.03 -0.76; Rh -1.02 0.00 -2.05; Rh 1.70 0.00 -1.98; Rh -2.35 1.92 -0.81; Rh -2.35 -1.92 -0.81; Rh 3.07 1.93 -0.83; Rh 3.07 -1.93 -0.83; Rh 0.36 1.90 -3.42; Rh 0.36 -1.90 -3.42; Rh -3.66 0.00 -2.03"}, "saddle of the hop in another direction": {"energy_over_the_lowest_site_eV": 1.265, "place": "0.3 Å from a short bridge, on a row", "nearest_neighbours_A": "2 Rh at 2.15", "height_over_the_clean_slab's_outermost_atom_A": 1.64, "most_displaced_atom_of_the_slab": "Rh, by 0.12 Å", "adatom's_Bader_charge_e": 0.2, "adatom's_Hirshfeld_moment_muB": 0.0, "change_in_the_work_function_eV": 0.08, "adatom's_rough_share_of_the_motion_along_the_path": 0.98, "atoms_around_the_adatom_A": "P 0.00 0.00 0.00; Rh 1.44 -0.24 -1.57; Rh -1.44 -0.24 -1.57; Rh 0.00 1.64 -2.85; Rh 0.00 -2.15 -2.85; Rh -1.33 3.53 -1.64; Rh 1.34 3.53 -1.64"}, "other site 1": {"energy_over_the_lowest_site_eV": 0.29, "place": "a long bridge, in the trough", "nearest_neighbours_A": "2 Rh at 2.18, 2 Rh at 2.35", "height_over_the_clean_slab's_outermost_atom_A": 0.76, "most_displaced_atom_of_the_slab": "Rh, by 0.22 Å", "adatom's_Bader_charge_e": 0.14, "adatom's_Hirshfeld_moment_muB": 0.0, "change_in_the_work_function_eV": 0.06, "atoms_around_the_adatom_A": "P 0.00 0.00 0.00; Rh 0.00 2.08 -0.65; Rh 0.00 -2.08 -0.65; Rh -1.37 0.00 -1.91; Rh 1.37 0.00 -1.91; Rh -2.71 -1.95 -0.73; Rh -2.71 1.95 -0.73; Rh 2.72 -1.95 -0.73; Rh 2.72 1.95 -0.73; Rh 0.00 1.91 -3.32; Rh 0.00 -1.91 -3.32"}}, "clean_surface": {"work_function_eV": {"PBEsol": 4.78, "r²SCAN+rVV10": 4.71, "RPBE": 4.5}, "top_layer's_d_band_centre_from_the_Fermi_level_eV": {"PBEsol": {"Rh": -1.75}}, "largest_Hirshfeld_moment_of_an_atom_muB": {"PBEsol": 0.0, "r²SCAN+rVV10": 0.97, "RPBE": 0.0}}, "free_atom": {"moment_muB": {"PBEsol": 3.0, "r²SCAN+rVV10": 3.0, "RPBE": 3.0}}, "notes_on_the_results": {"doubts": ["The clean slab is magnetic in r²SCAN+rVV10 (up to 0.97 μB on an atom), but not in PBEsol and RPBE. That magnetism may be an error of the functional, which its values then carry."]}, "run_times": ["r²SCAN+rVV10 relaxation of a bulk metal in the DFT code (1 atoms): 9 s on 8 vCPUs (AMD EPYC).", "r²SCAN+rVV10 relaxation of a clean slab (84 atoms): 2,043 s on 16 vCPUs (AMD EPYC).", "PBEsol relaxation of a bulk metal in the DFT code (1 atoms): 8 s on 8 vCPUs (AMD EPYC).", "PBEsol relaxation of a clean slab, 2 runs (84 atoms): 88 to 456 s each on 16 vCPUs (AMD EPYC).", "search for sites and paths on the learned potential PET-MAD-S v1.6.0 (85 atoms): 207 s on 8 vCPUs (Intel Xeon).", "PBEsol single points that steer the search in the DFT code, 4 runs (85 atoms): 9 to 17 s each on one H100.", "search for sites and paths on the learned potential PET-OMAD-S v1.0.0, corrected to the DFT points so far, 3 runs (85 atoms): 137 to 176 s each on 8 vCPUs (AMD EPYC, Intel Xeon).", "PBEsol points that settle a minimum, and its search for lower states, in the DFT code, 2 runs (85 atoms): 29 to 40 s each on one H100.", "PBEsol points that settle a saddle, and its search for lower states, in the DFT code, 2 runs (85 atoms): 34 to 38 s each on one H100.", "PBEsol single point of a clean slab, with the search for lower states, in the DFT code (84 atoms): 378 s on 16 vCPUs (AMD EPYC).", "PBEsol states of a free atom in the DFT code (1 atoms): 12 s on 8 vCPUs (AMD EPYC).", "PBEsol single points for the adatom's vibrations in the DFT code, 3 runs (85 atoms): 22 to 29 s each on one H100.", "r²SCAN+rVV10 single point of a clean slab, with the search for lower states, in the DFT code (84 atoms): 506 s on 16 vCPUs (AMD EPYC).", "r²SCAN+rVV10 states of a free atom in the DFT code (1 atoms): 36 s on 8 vCPUs (AMD EPYC).", "r²SCAN+rVV10 points that settle a minimum, and its search for lower states, in the DFT code, 2 runs (85 atoms): 39 to 43 s each on one H100.", "r²SCAN+rVV10 points that settle a saddle, and its search for lower states, in the DFT code, 2 runs (85 atoms): 54 to 62 s each on one H100.", "RPBE relaxation of a bulk metal in the DFT code (1 atoms): 8 s on 8 vCPUs (AMD EPYC).", "RPBE relaxation of a clean slab, 2 runs (84 atoms): 84 to 387 s each on 16 vCPUs (AMD EPYC).", "RPBE single point of a clean slab, with the search for lower states, in the DFT code (84 atoms): 395 s on 16 vCPUs (AMD EPYC).", "RPBE states of a free atom in the DFT code (1 atoms): 13 s on 8 vCPUs (AMD EPYC).", "RPBE points that settle a minimum, and its search for lower states, in the DFT code, 2 runs (85 atoms): 33 to 38 s each on one H100.", "RPBE points that settle a saddle, and its search for lower states, in the DFT code, 2 runs (85 atoms): 39 to 66 s each on one H100."]}